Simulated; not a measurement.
{"formula": "RbAuI2Cl2", "space_group": "P2_1/c", "property": "Mössbauer parameters", "of": {"nucleus": "197Au"}, "method": {"name": "r²SCAN+rVV10", "program": "dft", "known_error": "Those of linear gold(I) were 11 to 38% too small, and those of square-planar gold(III) up to 1.9 mm/s off, most of all where the measured one is near zero."}, "notes": ["Spin–orbit coupling is left out, which can move the gradients at and beside Au and I. In our tests it moved some heavy elements' by next to nothing, and Bi's in Bi₂Se₃ by over half.", "The remaining notes are on the crystal's structure and ground state.", "In our tests on compounds of Rh, Ir, Pd, Pt or Au with oxygen or a halogen, the gap in r²SCAN+rVV10 was typically 30 to 50% narrower than HSE06's, which may itself be too wide."], "values": {"sites": {"Au": {"isomer_shift_mm_per_s": null, "quadrupole_splitting_mm_per_s": 1.08, "Vzz_1e21_V_per_m2": 9.56, "asymmetry": 0.62, "Vzz_axis": "at 90° to its shortest bond (to Cl)"}}}, "structure": {"cell": {"a": 8.376, "b": 6.583, "c": 10.561, "beta": 127.53}, "sites": [["Rb", "2a", 0, 0, 0], ["Au", "2d", 0.5, 0, 0.5], ["I", "4e", 0.1294, 0.0082, 0.4101], ["Cl", "4e", 0.4084, 0.743, 0.8086]], "relaxed_in": "r²SCAN+rVV10", "starting_structure": "a calculated one, made by putting other elements into a structure from the Materials Project or the Crystallography Open Database and relaxing it with the learned potential PET-OMat"}, "ground_state": {"method": "r²SCAN+rVV10", "program": "dft", "energy_above_hull_meV_per_atom": 74, "magnetic_order": "none"}, "notes_on_the_results": {"notes": ["The parameters are for atoms at rest. Velocities are for the γ ray of 77.3 keV. The splitting has the sign of eQVzz, for the ground level's tabulated quadrupole moment Q of +547 mb (Stone, IAEA, INDC(NDS)-0833, 2021).", "At Au the isomer shift comes out as +0.89 mm/s.", "By Löwdin's projections in the DFT code, Au's d orbitals hold 9.38 electrons, and dxy + dx²−y² − (dxz + dyz)/2 − dz² is −0.48, with z along the axis of Vzz. These counts move charge from anions to cations, so they compare only between sites with like neighbours, and to about 0.03 electron. A positive imbalance makes Vzz more positive, but uneven p orbitals, which aren't counted, often outweigh it.", "The isomer shift is against a source in Pt, from the density at the nucleus by a straight line that is fitted to the measured shifts of 12 sites. It misses those by nearly a fifth of their range, so the shift isn't given as a value."]}, "run_times": {"this_property": ["r²SCAN+rVV10 single point with electric field gradients (12 atoms, 90 k-points): 28 s on 4 vCPUs (Intel Xeon).", "r²SCAN+rVV10 single point (12 atoms, 90 k-points): 17 s on 16 vCPUs (Intel Xeon).", "Together these used 6.4 vCPU-minutes."]}}